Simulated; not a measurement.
{"formula": "K3In3OsO8", "space_group": "R-3m", "property": "magnetic ground state among collinear orders", "method": {"name": "r²SCAN", "program": "dft", "known_error": "On insulators without a U in our tests, it told rightly whether a magnet has a net moment or is an antiferromagnet in 124 of 135, missed measured ordered moments by 0.4 μB on average, and gave an order to 9 of 22 that really have none. Its competing phases and elements may have used any of our builds. Put on one zero, their energies agreed within 0.13 meV per atom in nine of ten, but about one magnetic run in fifty ended in another state."}, "notes": ["The moments are spins alone, and a site's is that within a sphere whose radius is about 0.4 of its atom's shortest bond. That holds only a third to three quarters of a 4d or 5d ion's spin.", "A label such as O2 counts that element's sites, in the structure's order.", "The values with spin–orbit coupling rest on a further run, with no atom moved and the spins started along c. All the others leave it out.", "With spin–orbit coupling a gap in r²SCAN is usually too narrow, so it needn't be nearer the real one than the gap without.", "The magnetic orders were compared without spin–orbit coupling, which is strong on Os, and can change which is lowest."], "caution": "Some of these results are doubtful; see the notes after them.", "values": {"magnetic_order": "antiferromagnetic", "kind_of_order_is_decided_in_this_method": false, "net_moment_μB_per_formula_unit": 0.0, "site_moments_μB": {"Os": [1.07, -1.07], "O2": [0.04, -0.04]}, "with_spin_orbit": {"sizes_of_spin_moments_μB": {"Os": 0.94}}, "without_it_on_the_same_k_points": {"sizes_of_spin_moments_μB": {"Os": 1.07}}, "list_of_orders": [{"order": "the ground state's order (spins opposed in 2/3 of the Os–Os pairs at 6.54 Å and 1/3 at 7.19 Å)", "energy_meV_per_magnetic_atom": -0.4}, {"order": "spins opposed in 2/3 of the Os–Os pairs at 6.54 Å and 2/3 at 7.19 Å", "energy_meV_per_magnetic_atom": -0.3}, {"order": "parallel spins", "energy_meV_per_magnetic_atom": 0}, {"order": "spins opposed in none of the Os–Os pairs at 6.54 Å and all at 7.19 Å", "energy_meV_per_magnetic_atom": 0.1}]}, "structure": {"cell": {"a": 6.537, "c": 18.37}, "sites": [["K", "9d", 0.5, 0, 0.5], ["In", "9e", 0.5, 0, 0], ["Os", "3a", 0, 0, 0], ["O", "6c", 0, 0, 0.2721], ["O", "18h", 0.1552, 0.8448, 0.0568]], "relaxed_in": "r²SCAN", "starting_structure": "a calculated one from the Alexandria database"}, "ground_state": {"method": "r²SCAN", "program": "dft", "energy_above_hull_meV_per_atom": 56}, "notes_on_the_results": {"notes": ["By their coarse meshes of k-points, the list's energies can be several meV off.", "The lowest orders that were compared lie within 1 meV per magnetic atom of each other, so in this method the crystal would order only below about 10 K, if at all, unless other pairs of spins couple more strongly.", "The magnetic order is undecided, since the lowest states are too close to rank with confidence. One of them has a net moment of 2.0 μB per formula unit, and the values are for another. Spins are opposed in 2/3 of the Os–Os pairs at 6.54 Å and in 1/3 at 7.19 Å. The spins form alternating (101) layers, 5.4 Å apart. With its spins parallel, the net moment is 2.00 μB per formula unit, which counts the spin outside the spheres too.", "This is the lowest state found from five collinear starts. The list's distances and energies, per Os, are from rougher runs with fewer k-points, on the structure relaxed from parallel spins. With the full k-points, and relaxed only where that promised a gain, this state lies 0.4 meV per Os below parallel spins. Relaxing this order promised next to no gain, so its structure is the one to which the parallel start relaxed. The gap depends on the order: in r²SCAN and on the same k-points, another state, with a net moment of 2.0 μB per formula unit, has a gap that is 0.05 eV narrower. The list leaves out the state without moments, which lies at +704.", "Without a U, the gap in r²SCAN of a compound with moments on an open d shell can be several times too narrow.", "By the formula's charges, its Os has four 5d electrons, and in an octahedron spin–orbit coupling usually leaves such an ion with no moment (J = 0). So the real crystal may well have no moments on Os, and no order of them. In our tests K₂OsBr₆ and Ba₂YIrO₆ kept their moments even with the coupling, though both are really non-magnetic (Warzanowski et al., doi:10.1103/PhysRevB.108.125120, 2023; and Hammerath et al., arXiv:1707.06027, 2017)."]}}